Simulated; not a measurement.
{"formula": "PtO2N2", "space_group": "R-3m", "property": "point defect", "of": {"defect": "N vacancy"}, "method": {"name": "HSE06 supercell at one k-point, with the atoms held where r²SCAN+rVV10 left them after a search in PBEsol, and corrected for its size", "program": "VASP 6.6.1, with our DFT code for the band gap and the permittivities, and pydefect 0.10.1 for the correction", "known_error": "Seven anion vacancies' levels were 0.5 eV from measured ones on average."}, "notes": ["Charges from +3 to −3 were calculated, in a supercell of 65 atoms whose images lie 10.2 Å apart. There, at one mean-value k-point, away from Γ, VASP relaxed 17 defect structures with PBEsol, and then, with r²SCAN+rVV10, the best at each charge that the defect held. A relaxation stops, often at its first step in the second functional, once it is predicted to gain under 4 meV more in the first or 8 meV in the second, and that gain is counted. One that runs out of steps may have up to 50 meV left. The size correction (after Kumagai and Oba) uses a static permittivity of 2.6 to 7.6 by axis.", "Only the nearest neighbours are listed, so longer bonds may be left out.", "In such a compound of Pt, HSE06's gap may be too wide as well as too narrow, and the levels' depths err with it.", "The remaining notes are on the crystal's structure and ground state.", "In our tests on compounds of Rh, Ir, Pd, Pt or Au with oxygen or a halogen, the gap in r²SCAN+rVV10 was typically 30 to 50% narrower than HSE06's, which may itself be too wide."], "caution": "Some of these results are doubtful; see the notes after them.", "values": {"host_band_gap_eV": 3.35, "stable_charges": null, "transition_levels": [{"charges": "+1/0", "above_valence_band_eV": 0.49, "below_conduction_band_eV": 2.86}, {"charges": "0/-2", "above_valence_band_eV": null, "below_conduction_band_eV": null}]}, "structure": {"cell": {"a": 3.134, "c": 23.612}, "sites": [["Pt", "3a", 0, 0, 0], ["O", "6c", 0, 0, 0.2942], ["N", "6c", 0, 0, 0.4768]], "relaxed_in": "r²SCAN+rVV10", "starting_structure": "a calculated one from the Alexandria database"}, "ground_state": {"method": "r²SCAN+rVV10", "program": "our DFT code", "energy_above_hull_meV_per_atom": 73, "magnetic_order": "none"}, "notes_on_the_results": {"notes": ["VASP then ran HSE06 on four of the defect's structures and on the perfect cell, with the atoms held. Those are the states that were stable in r²SCAN or might become so, and the hybrid hasn't tested any other charge. The valence-band top is the perfect cell's highest level, moved by r²SCAN's step from its k-point to the true top, and the gap of 3.3 eV is HSE06's by our DFT code. These values leave out spin–orbit coupling, which widens the ground state's gap by 0.02 eV.", "At a charge of −1 it was run only without spin, between two states that have spin. So a lower state there may have been missed, and the level that skips it isn't settled.", "As the Fermi level rises through the gap, the defect's charge seems to go from +1 to 0, then −2. (+1/0) lies 0.49 eV above the valence-band top and 2.86 eV below the conduction-band bottom. (0/−2) isn't settled, and came out 2.38 eV above the valence-band top and 0.97 eV below the conduction-band bottom. It takes more than one electron at once (negative U), and there the charge −1 lies 0.11 eV higher.", "Counting from the valence-band top, the study from r²SCAN+rVV10's energies, in the same gap, has (+1/0) at 0.87 eV; (0/−1) at 2.28 eV; (−1/−2) at 2.56 eV.", "At a charge of +1, one O atom nearby moves 2.1 Å towards the site, and then has 1 N at 1.12 Å. At a charge of 0, with one unpaired electron and 68% of the atoms' spin on one N, one N atom nearby moves 2.2 Å away from the site, and then has 1 O at 1.33 Å. At a charge of −2, with one unpaired electron and 65% of the atoms' spin on one Pt and one O, one N atom nearby moves 2.4 Å away from the site, and then has 1 O at 1.20 Å.", "At a charge of +1, HSE06 leaves a force of 2.7 eV/Å, net of any in the perfect cell, on an atom, so that state might gain up to some tenths of an eV by relaxing."]}, "run_times": {"this_property": ["Our DFT code, r²SCAN single point, 2 runs (5 atoms): 5 s (169 k-points) and 7 s (722 k-points) on 4 vCPUs (AMD EPYC).", "Our DFT code, r²SCAN single point with band energies, 4 runs (5 atoms): from 5 s (169 k-points, bands at 15 k-points) to 6 s (169 k-points, bands at 42 k-points) on 4 vCPUs (AMD EPYC), summing to 22 s.", "Our DFT code, HSE06 single point with band energies (5 atoms, 169 k-points, bands at 4 k-points): 29 s on 16 vCPUs (AMD EPYC).", "Our DFT code, r²SCAN DFPT Γ-point phonons, permittivity and Born charges with their ground state (5 atoms, 338 k-points, further k-points of its own for the field's response): 12 s on 16 vCPUs (AMD EPYC).", "pydefect, finite-size charge corrections, 28 runs: 2 to 4 s each on 4 vCPUs, summing to 69 s.", "Its runs, timed or not, include those on the perfect crystal, and the semilocal search for the defect's structures."]}}